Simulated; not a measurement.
{"formula": "Rb2Cr2O7", "space_group": "C2/c", "property": "band gap", "method": {"name": "HSE06, without phonons or spin–orbit coupling, but for the values that name the coupling", "program": "dft", "known_error": "We have no test on chromates, and in our tests on 35 oxides of other early transition metals with wide gaps, HSE06 lay 1.0 eV above the measured edge of absorption on average."}, "notes": ["The chromate ion also absorbs light below this gap, by an excitation within the ion, so the gap is no edge of absorption.", "HSE06's band edges were sought on its k-mesh, at points where the ground state's bands lie at or near their edges, and where its own levels pointed to a narrower gap. So a place that symmetry doesn't fix is usually taken from those bands, and is only rough.", "Coordinates of k are in the reciprocal axes of the conventional cell."], "values": {"band_gap_eV": 4.32, "gap_type": "direct", "valence_top_at": "near k = (0.01, 0.47, 0.05)", "conduction_bottom_at": "near k = (0.01, 0.47, 0.05)", "least_direct_gap_eV": 4.32, "band_gap_with_spin_orbit_eV": 4.31}, "structure": {"cell": {"a": 13.326, "b": 7.605, "c": 7.712, "beta": 91.57}, "sites": [["Rb", "8f", 0.1461, 0.1453, 0.3516], ["Cr", "8f", 0.101, 0.3289, 0.859], ["O", "4e", 0, 0.5632, 0.25], ["O", "8f", 0.0585, 0.2016, 0.0073], ["O", "8f", 0.1583, 0.2093, 0.7203], ["O", "8f", 0.1763, 0.4737, 0.9397]], "relaxed_in": "r²SCAN", "starting_structure": "a measured one from the Crystallography Open Database"}, "ground_state": {"method": "r²SCAN", "program": "dft", "energy_above_hull_meV_per_atom": 0, "band_gap_eV": 3.11, "magnetic_order": "none"}, "notes_on_the_results": {"notes": ["The valence bands are as high at a point near k = (0.08, 0.44, 0.17), to within 0.01 eV.", "The gap with spin–orbit coupling is HSE06's, less the 0.01 eV that the coupling takes from the gap in r²SCAN on this structure."]}, "run_times": {"this_property": ["HSE06 single point with band energies (22 atoms, 18 k-points, bands at 7 k-points): 48 s on 16 vCPUs (Intel Xeon).", "r²SCAN+SOC single point with band energies (22 atoms, 3×3×3 k-mesh, with a search for the band edges over many further k-points): 17 s on 16 vCPUs (AMD EPYC).", "Together these used 17 vCPU-minutes.", "Of these, the runs added for a study of the band edges with spin–orbit coupling (methods run: r²SCAN+SOC) used 4.5 vCPU-minutes.", "A calculation may also rest on runs that weren't added for it."]}}